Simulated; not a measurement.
{"film": "amorphous Ga–Zn oxide (Ga:Zn = 5:1)", "defect": "two H in an oxygen vacancy", "method": "Plane-wave PAW DFT in VASP 6.6.1, with the potentials In_d, Ga_d_GW, Zn, O and H, at 450 eV, in a periodic amorphous cell of about 72 metal atoms, made self-consistent at the one k-point (¼, ¼, ¼). Each run begins with a rough one in PBEsol, which in a charged cell gives a BRMIX warning, as it starts from neutral atoms. Every run is a single point at a structure that r²SCAN relaxed in our DFT code, in a cell that a learned potential had quenched. A defect's structure is a minimum from a search about one site. It needn't be the lowest there, nor its charge the stable one. The cell has one defect for about 100 O, and a uniform background cancels any charge. Its O are matched to the perfect film's by the least movement, which also names any vacant site, and a distance from the defect is from the nearest of that site and its H. r²SCAN and LAK are meta-GGAs, and HSE06 is a screened hybrid. A quadrupole coupling, as NMR sees it, is C_Q = eQV_zz/h, where V_zz is the largest principal value in size of the electric field gradient at the nucleus, with the atoms at rest and no spin. η is that tensor's asymmetry, from 0 to 1, and near 1 the sign of C_Q means little. Q is 2.85783 for ²H, −25.58 for ¹⁷O, 772 for ¹¹⁵In, 107 for ⁷¹Ga and 122 for ⁶⁷Zn, in mb (Pyykkö, Mol. Phys. 116, 1328, 2018), the last good to 8%. The cores are frozen, so their polarisation is left out. The atoms described are any H, any hydroxyl's O, the nearest metal to any H on metal and, where electrons are trapped, the nearby metal or pair of metals whose spheres gain most s electrons in r²SCAN. Beside an H, those must also match the metals that hold the electrons in our DFT code. If that leaves no O or no metal, the most changed one is added, which is that within 4 Å whose 1s level the defect moves most, up or down. In, Ga and Zn count as bonded to O within 2.65, 2.35 and 2.5 Å, and to H within 2.45, 2.2 and 2.25, and H to O within 1.3.", "film's_making": "The film is modelled by 8 cubic, periodic and stoichiometric cells of 174 atoms, with no surface and no hydrogen of their own. A learned potential cooled each from a melt, at 10 K/ps from 1,900 to 700 K, at no pressure. r²SCAN relaxed the cells to zero pressure, though a cube keeps a shear stress of about 1 GPa, and aged them: it put a vacancy (neutral, and +2) or a proton at each O, or a hydride beside each metal atom, relaxed, undid that and relaxed again, and kept any form that was over 0.04 eV lower with no O–O or metal–metal bond. A wider search can still find lower ones. A sputtered or ALD film isn't made so, and its structure may differ.", "known_errors": "Against PySCF's r²SCAN with all electrons in 11 small molecules, the gradients at In, Ga and Zn were on average 10 to 12% too small with the usual potentials, and 2 to 4% with semicore ones, which free the next s and p shells. With either they were about 4% too small at O, and 3% too large at H. In four cells of amorphous InGaZnO₄, semicore potentials raised In's by 10%, Ga's by 9% and Zn's by 4%. No value here is corrected for that. In five defects' cells with the usual potentials, a cutoff of 600 eV or four k-points moved an element's in r²SCAN by under 1% on average. No larger cell was tried, and no second code has repeated a film.", "lab_check": "Against seven measured couplings of Zn, Ga and O in crystalline oxides and hydroxides, r²SCAN's median miss was 20%, which misses our bar of 15%, LAK's 20% and HSE06's 18%. r²SCAN's were 20 to 26% too small at three Ga, 43% at the one Zn, and up to 17% too large at three O. With semicore potentials, which we tried afterwards, its median miss was 18%. We found none at In or H, or in a film.", "series": "Quadrupole couplings: pairs of H in oxygen vacancies in amorphous Ga–Zn oxide (Ga:Zn = 5:1)", "cell": {"name": "cell 6, site 113", "atoms_with_no_defect": "Ga60 Zn12 O102", "side_Å": 12.78, "film's_density_g/cm³": 5.2}, "charge": "+2", "hydrogen_is": "one H on metal and a hydroxyl", "metals_about_the_vacant_site_in_the_perfect_film": "Ga3", "atoms_within_4_Å_of_the_defect_or_described_below,_by_their_numbers_in_this_cell,_xyz_in_Å": "the vacant site: 0.18 -0.12 -0.17; H 173: 0.00 0.00 0.00; H 174: -1.69 0.56 -3.01; O 167: -1.51 1.18 -3.78; O 142: -2.14 -0.59 -2.05; Ga 0: -1.57 -0.47 -0.32; Ga 54: 0.75 1.56 -0.07; Ga 17: -3.14 2.14 -3.98; Zn 69: -0.08 2.39 -3.14; Ga 59: 1.42 -1.35 -1.92; Ga 24: -1.34 -1.96 -3.18; Zn 60: -1.63 -0.34 -5.44; O 86: -0.08 -2.29 -1.70; O 100: -3.70 2.14 -2.22; O 79: -0.39 2.44 -1.16; O 161: 2.63 -1.30 -0.52; Ga 38: -3.98 0.50 -1.44; O 104: -1.93 -1.87 0.75; O 96: 0.76 2.15 1.67; O 152: 2.48 1.53 -0.47; O 137: -0.07 -1.32 -4.51; O 130: -2.78 -1.68 -4.56; O 127: -2.90 0.73 0.12; O 155: 1.56 0.29 -2.83; O 73: 0.16 -0.51 3.00; O 147: -4.25 1.13 -4.97; O 83: 1.30 -2.78 1.44; Ga 14: -0.57 -3.06 1.22; Ga 5: 1.79 -1.38 2.59; Ga 27: 0.14 1.31 3.19; O 89: -4.95 -0.58 -2.59; O 98: 2.99 -0.04 2.01; O 131: 1.01 1.46 -5.16; Ga 58: 3.75 0.12 0.31; O 111: -2.63 3.73 -4.65; O 118: -1.49 1.08 6.12; Ga 30: -4.44 -1.88 -3.78; Ga 35: 3.09 1.27 -2.22; Ga 11: 1.68 -0.37 -4.68", "nuclei": [{"nucleus": "²H of atom 173", "is": "an H on metal", "neighbours_(and_how_many_O_each_metal_has)": "Ga at 1.67 Å (3 O), Ga at 1.73 Å (3 O); nearest O at 2.73 and 2.80 Å", "C_Q_MHz": {"r²SCAN": 0.077, "LAK": 0.08, "HSE06": 0.08}, "η": {"r²SCAN": 0.24, "LAK": 0.24, "HSE06": 0.24}}, {"nucleus": "²H of atom 174", "is": "a hydroxyl's H", "neighbours_(and_how_many_O_each_metal_has)": "nearest O at 1.005 and 1.56 Å; its O has Ga at 1.91 Å (4 O), Zn at 1.98 Å (4 O), Zn at 2.24 Å (5 O)", "C_Q_MHz": {"r²SCAN": 0.176, "LAK": 0.173, "HSE06": 0.176}, "η": {"r²SCAN": 0.03, "LAK": 0.03, "HSE06": 0.03}}, {"nucleus": "¹⁷O of atom 167", "is": "a hydroxyl's O", "neighbours_(and_how_many_O_each_metal_has)": "Ga at 1.91 Å (4 O), Zn at 1.98 Å (4 O), Zn at 2.24 Å (5 O); H at 1.005 Å", "from_the_defect_Å": 1.01, "in_the_perfect_film": "Ga at 1.81 Å (4 O), Zn at 1.88 Å (3 O), Zn at 1.96 Å (4 O)", "moved_from_there_Å": 0.12, "in_the_perfect_film_in_r²SCAN": {"C_Q_MHz": 5.33, "η": 0.3}, "C_Q_MHz": {"r²SCAN": -3.37, "LAK": -3.67, "HSE06": -3.41}, "η": {"r²SCAN": 0.85, "LAK": 0.75, "HSE06": 0.84}}, {"nucleus": "⁷¹Ga of atom 0", "is": "the nearest metal to an H on metal", "neighbours": "O at 1.81, 1.83 and 1.85 Å; H at 1.67 Å; nearest metal Ga at 2.83 Å", "from_the_defect_Å": 1.67, "in_the_perfect_film": "O at 1.83, 1.83, 1.83 and 1.84 Å; nearest metal Ga at 2.76 Å", "moved_from_there_Å": 0.04, "in_the_perfect_film_in_r²SCAN": {"C_Q_MHz": 11.9, "η": 0.65}, "C_Q_MHz": {"r²SCAN": -15.6, "LAK": -15.6, "HSE06": -16.3}, "η": {"r²SCAN": 0.11, "LAK": 0.11, "HSE06": 0.14}}], "other_atoms_within_4_Å": {"columns": "the atom (and its neighbours), its distance from the defect in Å, C_Q in MHz in the perfect film in r²SCAN, the same here in r²SCAN, LAK and HSE06, and η here in r²SCAN", "rows": ["O 142 (Ga3) 1.56 5.82 3.58 3.31 3.79 0.93", "Ga 54 (3 O and 1 H, was 4 O) 1.73 -14.0 26.3 26.3 27.9 0.79", "Ga 17 (4 O) 2.35 -7.4 19.4 19.6 20.1 0.49", "Zn 69 (4 O, was 3 O) 2.44 36.9 30.4 31.0 30.8 0.85", "Ga 59 (4 O) 2.47 -20.8 -20.7 -20.8 -21.4 0.55", "Ga 24 (5 O) 2.55 -5.3 9.1 9.1 9.5 0.85", "Zn 60 (5 O, was 4 O) 2.58 20.4 -28.0 -28.4 -29.1 0.16", "O 86 (Ga3) 2.67 5.05 -3.49 -3.34 -3.61 0.90", "O 100 (Ga3) 2.67 5.72 5.66 5.29 5.86 0.16", "O 79 (Ga2Zn) 2.73 5.77 5.69 5.32 5.89 0.32", "O 161 (Ga3) 2.74 4.66 5.10 4.92 5.19 0.51", "Ga 38 (5 O) 2.77 -14.6 22.4 22.6 23.0 0.65", "O 104 (Ga3) 2.80 5.78 6.09 5.66 6.32 0.30", "O 96 (Ga3) 2.83 6.07 6.34 5.95 6.55 0.14", "O 152 (Ga3) 2.85 4.01 4.41 4.19 4.51 0.73", "O 137 (Ga3Zn) 2.90 -3.21 -3.22 -3.09 -3.33 0.51", "O 130 (Ga2Zn2) 2.93 3.66 3.86 3.67 3.98 0.55", "O 127 (Ga3) 2.99 5.91 6.18 5.84 6.37 0.47", "O 155 (Ga3) 3.02 3.37 2.95 2.79 3.08 0.59", "O 73 (Ga2Zn) 3.05 5.77 5.33 4.88 5.53 0.71", "O 147 (Ga2Zn) 3.27 -3.71 -3.67 3.42 -3.86 0.98", "O 83 (Ga3) 3.30 6.51 6.48 6.13 6.65 0.22", "Ga 14 (4 O) 3.34 26.4 25.9 25.8 26.4 0.77", "Ga 5 (4 O) 3.43 -15.4 16.6 16.7 17.2 0.97", "Ga 27 (4 O) 3.45 -11.8 -12.2 -12.2 -12.9 0.54", "O 89 (Ga3Zn) 3.47 -2.22 -2.99 -2.82 -3.13 0.50", "O 98 (Ga3) 3.56 4.50 4.36 4.09 4.53 0.38", "O 131 (Ga3Zn, was Ga3) 3.56 3.94 2.91 2.73 3.04 0.26", "Ga 58 (6 O) 3.61 25.2 27.3 27.6 27.9 0.36", "O 111 (Ga3) 3.68 5.08 5.28 4.87 5.51 0.56", "O 118 (Ga2Zn) 3.69 5.09 5.23 4.87 5.43 0.53", "Ga 30 (4 O) 3.75 -12.8 13.2 13.1 13.6 0.89", "Ga 35 (4 O) 3.82 -18.7 -20.8 -20.9 -21.8 0.56", "Ga 11 (5 O, was 6 O) 3.87 -19.4 25.5 25.8 26.3 0.72"]}, "run_times": ["r²SCAN ground state, with core levels and field gradients, in VASP, 2 runs (174 to 175 atoms): 408 to 522 s each on 16 vCPUs (AMD EPYC).", "LAK ground state, with core levels and field gradients, in VASP (175 atoms): 756 s on 16 vCPUs (Intel Xeon).", "HSE06 ground state, with core levels and field gradients, in VASP (175 atoms): 2,498 s on 16 vCPUs (AMD EPYC)."]}